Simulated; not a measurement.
{"formula": "Bi3AlS6", "space_group": "Cmc2_1", "property": "band gap", "method": {"name": "HSE06, without phonons or spin–orbit coupling, but for the values that name the coupling", "program": "dft", "known_error": "In our tests on 56 compounds of Tl, Pb or Bi, HSE06 without spin–orbit coupling missed the measured gap by 0.5 eV on average, and was usually too wide."}, "notes": ["HSE06's band edges were sought on its k-mesh, at points where the ground state's bands lie at or near their edges, and where its own levels pointed to a narrower gap. So a place that symmetry doesn't fix is usually taken from those bands, and is only rough.", "The change that spin–orbit coupling makes to the gap is from HSE06 made self-consistent with it.", "In our tests on 16 gaps under 4 eV, HSE06 with the coupling was 0.2 eV narrower than measured on average, and it can be 1 eV narrower in an ionic crystal.", "Coordinates of k are in the reciprocal axes of the conventional cell."], "values": {"band_gap_eV": 2.23, "gap_type": "indirect", "valence_top_at": "zone-boundary point k = (0, 1, 0)", "conduction_bottom_at": "near k = (0, 0, 0.43)", "least_direct_gap_eV": 2.36, "least_direct_gap_at": "zone-boundary point k = (0, 1, 0)", "band_gap_with_spin_orbit_eV": 1.54, "least_direct_gap_with_spin_orbit_eV": 1.69}, "structure": {"cell": {"a": 10.965, "b": 13.591, "c": 6.534}, "sites": [["Bi", "4a", 0, 0.1032, 0], ["Bi", "8b", 0.1858, 0.396, 0.0675], ["Al", "4a", 0, 0.3018, 0.6145], ["S", "4a", 0, 0.2801, 0.2763], ["S", "4a", 0, 0.454, 0.7527], ["S", "8b", 0.1609, 0.027, 0.2866], ["S", "8b", 0.163, 0.2357, 0.7781]], "relaxed_in": "r²SCAN+rVV10", "starting_structure": "a calculated one from the Alexandria database"}, "ground_state": {"method": "r²SCAN+rVV10", "program": "dft", "energy_above_hull_meV_per_atom": 36, "band_gap_eV": 1.81, "band_gap_with_spin_orbit_eV": 1.25, "magnetic_order": "none"}, "run_times": {"this_property": ["HSE06 single point with band energies (20 atoms, 36 k-points, bands at 9 k-points): 55 s on 32 vCPUs (AMD EPYC).", "HSE06 single point with band energies (20 atoms, 8 k-points, bands at 3 k-points): 31 s on 16 vCPUs (AMD EPYC).", "HSE06+SOC single point with band energies (20 atoms, 8 k-points, bands at 3 k-points): 3.3 min on 32 vCPUs (AMD EPYC).", "Together these used 2.4 vCPU-hours."]}}